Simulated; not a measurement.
{"formula": "C10H7F2N3O", "space_group": "P-1", "property": "orbital make-up of the electronic states", "method": {"name": "r²SCAN+rVV10, with Löwdin's projections of the states", "program": "our DFT code", "known_error": "In our tests on 61 crystals, our DFT code and VASP agreed within 0.05 eV on a centre and 1 point on a share nine times in ten, but another choice of orbitals often changes a share by 10 to 60% of itself, and typically moves a centre by 0.1 eV, or by 0.3 for an early metal's d and 0.7 for a metal's p."}, "notes": ["Our DFT code projects the states on free atoms' orbitals, made orthogonal by Löwdin's method, and our own script averages over energy, so counts and shares are approximate.", "A shell's centre is the mean energy of the middle 80% of its filled states, over all its element's atoms, and its marks are the means around their 10% and 90% points. Its count includes its share of the bonds, so a formally empty shell has one too.", "What a shell has below the lowest energy that is counted, as in the 2s bands of N, O and F, is left out, so its count can be short.", "Energies are from the valence-band top, and states are counted down to −12 eV. A shell may have gaps between its marks, so its centre is a mean and needn't be a level. Weight in a distant band can pull a mark far out, and the centre too.", "The shares of the highest filled and the lowest empty state are means over any states that are degenerate with them. Those within 0.3 eV can differ, since a flatter band nearby can outweigh that state.", "The rest of the states lies in shells that aren't named, such as most elements' outer s, or in no orbital, as between the atoms.", "The remaining notes are on the crystal's structure and ground state.", "In a crystal of molecules, the gap in r²SCAN+rVV10 was typically 35 to 45% narrower than by G₀W₀ in our tests."], "structure": {"cell": {"a": 4.65, "b": 9.672, "c": 10.361, "alpha": 77.29, "beta": 80.61, "gamma": 89.08}, "sites": [["C", "2i", 0.0635, 0.3141, 0.2605], ["C", "2i", 0.1072, 0.1647, 0.1073], ["C", "2i", 0.0961, 0.7588, 0.9619], ["C", "2i", 0.1408, 0.6025, 0.8047], ["C", "2i", 0.1654, 0.4166, 0.6599], ["C", "2i", 0.1896, 0.1973, 0.2196], ["C", "2i", 0.2169, 0.6434, 0.9167], ["C", "2i", 0.2091, 0.153, 0.6909], ["C", "2i", 0.2781, 0.4748, 0.7673], ["C", "2i", 0.3905, 0.8478, 0.435], ["H", "2i", 0.0702, 0.6026, 0.314], ["H", "2i", 0.0046, 0.1257, 0.7574], ["H", "2i", 0.1595, 0.7893, 0.0477], ["H", "2i", 0.208, 0.496, 0.5656], ["H", "2i", 0.2008, 0.8846, 0.4919], ["H", "2i", 0.3502, 0.1354, 0.2714], ["H", "2i", 0.3739, 0.5815, 0.9698], ["O", "2i", 0.4744, 0.4161, 0.8221], ["N", "2i", 0.3042, 0.2871, 0.6406], ["N", "2i", 0.3967, 0.0639, 0.6447], ["N", "2i", 0.4354, 0.7114, 0.44], ["F", "2i", 0.1467, 0.3453, 0.3692], ["F", "2i", 0.2333, 0.0541, 0.0633]], "relaxed_in": "r²SCAN+rVV10", "starting_structure": "a measured one from the Crystallography Open Database"}, "values": {"filled_shells": {"C 2p": {"electrons_per_atom": 2.6, "centre_eV": -4.89, "lower_mark_eV": -9.4, "upper_mark_eV": -0.5}, "H 1s": {"electrons_per_atom": 0.7, "centre_eV": -5.7, "lower_mark_eV": -9.5, "upper_mark_eV": -3.1}, "O 2p": {"electrons_per_atom": 4.6, "centre_eV": -3.01, "lower_mark_eV": -6.4, "upper_mark_eV": -0.2}, "N 2p": {"electrons_per_atom": 3.4, "centre_eV": -3.77, "lower_mark_eV": -9.7, "upper_mark_eV": -0.7}, "F 2p": {"electrons_per_atom": 5.3, "centre_eV": -5.66, "lower_mark_eV": -9.1, "upper_mark_eV": -2.9}}, "shares_within_0.3_eV_of_the_valence_band_top_percent": {"C 2p": 51, "O 2p": 32, "N 2p": 10, "F 2p": 3, "H 1s": 1, "the rest": 3}, "shares_within_0.3_eV_of_the_conduction_band_bottom_percent": {"C 2p": 73, "O 2p": 18, "F 2p": 3, "H 1s": 3, "the rest": 3}, "shares_of_the_highest_filled_state_percent": {"C 2p": 80, "N 2p": 10, "O 2p": 4, "F 2p": 4, "the rest": 2}, "shares_of_the_lowest_empty_state_percent": {"C 2p": 73, "O 2p": 17, "F 2p": 4, "H 1s": 2, "the rest": 4}}, "ground_state": {"method": "r²SCAN+rVV10", "program": "our DFT code", "energy_above_hull_meV_per_atom": 338, "magnetic_order": "none"}, "notes_on_the_results": {"notes": ["The remaining notes are on the crystal's structure and ground state.", "Its volume ends 9% smaller than in the measured structure from which it began. The calculation leaves out thermal and zero-point expansion."]}, "run_times": {"this_property": ["Our DFT code, r²SCAN+rVV10 single point with density of states (46 atoms, 54 k-points, 432-point k-mesh for the density of states): 92 s on 16 vCPUs (AMD EPYC)."]}}